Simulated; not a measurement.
{"formula": "K4Y3US8", "space_group": "R-3m", "property": "magnetic ordering temperature, exchange couplings and magnons", "method": {"name": "r²SCAN linear response, with a classical Monte Carlo", "program": "The DFT code and UppASD 6.0.2", "known_error": "Our tests had too few crystals with such spins to give its error."}, "notes": ["These values belong to the calculated collinear order, which may well not be the real one, and another order would have others.", "The spins are turned slightly, with all the electrons free to relax, and the energy is mapped on E = −Σ J e·e over pairs of unit vectors, so a positive J favours parallel spins.", "The response is on a k-mesh of 32 points, with 332 empty bands and a smearing of 0.05 eV.", "The Curie–Weiss temperature is much rougher than an ordering temperature, and can have the wrong sign where couplings compete.", "With the same couplings, quantum spins S would have mean-field and Curie–Weiss temperatures (S + 1)/S times as large as these classical ones.", "The remaining notes are on the crystal's structure and ground state.", "A partly filled 5f shell has several states in r²SCAN, and a calculation can end in one that is up to 0.1 eV per atom above the lowest, with another gap and another ranking of the magnetic orders.", "The ground state's moments on uranium are the spins alone, without the orbital moments that spin–orbit coupling brings. The real moments on uranium, and their order, may be quite different, or they may vanish.", "r²SCAN puts the filled 5f levels of uranium too high and the empty ones too low, so the real gap may be much wider than r²SCAN's.", "r²SCAN+rVV10 can choose the wrong magnetic order, or give one to a crystal that really has none."], "caution": "Some of these results are doubtful; see the notes after them.", "values": {"neel_temperature_K": null}, "structure": {"cell": {"a": 8.119, "c": 21.81}, "sites": [["K", "3a", 0, 0, 0], ["K", "9e", 0.5, 0, 0], ["Y", "9d", 0.5, 0, 0.5], ["U", "3b", 0, 0, 0.5], ["S", "6c", 0, 0, 0.2347], ["S", "18h", 0.1637, 0.8363, 0.0979]], "relaxed_in": "r²SCAN+rVV10", "starting_structure": "a calculated one from the Alexandria database"}, "ground_state": {"method": "r²SCAN+rVV10", "program": "dft", "energy_above_hull_meV_per_atom": 6, "magnetic_order": "antiferromagnetic"}, "notes_on_the_results": {"notes": ["Because of the f moments of U, none of the figures below is given as a value.", "In this calculation it is an insulator, with a gap of 0.25 eV. That is judged on a k-mesh, between whose points so narrow a gap may close. Its spins are U 3.00 μB, with what they induce around them. Spin–orbit coupling is left out, and the functional describes the f moments of U badly, so what follows may be far from the truth.", "The chief couplings in meV, each with the first atom's number of such neighbours and how their spins lie: U–U +0.75 (6 at 8.12 Å, 67% opposed), +0.01 (6 at 8.65 Å, 33% opposed).", "All of one atom's couplings add up to: U −1.40 meV. In such a sum each counts as positive where it favours this order. The model fades them out between 7 and 14 Å, and each sum is of the faded ones, though the chief couplings are given whole. In the model, parallel spins lie 2.8 meV per spin below this order, with the structure held.", "Cooled in UppASD, the model ends in another collinear order, 2.8 meV per spin below this order. In that state the U–U pairs at 8.12 Å that are opposed in this order have a mean cosine of +1.00, and the U–U pairs at 8.65 Å that are opposed in this order have a mean cosine of +1.00.", "In a classical Monte Carlo (UppASD) the cooled state orders at 10 K, against 17 K in mean field. That state isn't the collinear order that was calculated. Couplings from small turns may not hold so far from the calculated order, so they suggest only that turning some spins would lower it. In one direction its order has next to no stiffness, since its layers or chains are hardly coupled or since couplings cancel, and a lone layer or chain of such spins never quite orders. So the Monte Carlo's figure is only an estimate: the temperature at which the order spreads across the finite sample that was simulated, or across one of its layers. Whether and where the real crystal orders would depend on its anisotropy and on quantum fluctuations, which are left out. The Curie–Weiss temperature is +17 K for these classical spins.", "In our tests this response put near neighbours' couplings up to about 4 meV too far in favour of the order that it started from. With couplings as weak as these, that can decide whether the order is stable, and raise its temperature and its magnons' energies and speeds.", "The remaining notes are on the crystal's structure and ground state.", "The ground state's band edges weren't searched for again with spin–orbit coupling, so its gap with that may be too wide."]}, "run_times": {"this_property": ["r²SCAN single point (32 atoms, 24 k-points, spin-polarised, light settings): 82 s on 16 vCPUs (Intel Xeon).", "r²SCAN single point with exchange couplings (32 atoms, 32 k-points, spin-polarised): 9.2 min on 32 vCPUs (Intel Xeon).", "UppASD, classical Heisenberg Monte Carlo temperature scan with the model's ground state (2 spins and 18 couplings per cell, supercells of some thousands of spins): 19 s on 16 vCPUs (AMD EPYC).", "Together these used 5.4 vCPU-hours."]}}